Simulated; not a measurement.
{"formula": "Sr2Ti6O11N2", "space_group": "Cm", "property": "band gap", "method": {"name": "HSE06, without phonons or spin–orbit coupling, but for the values that name the coupling", "program": "dft", "known_error": "In our tests on 25 oxides of early transition metals to which it gave 2 to 4 eV, HSE06 missed the measured gap, mostly an edge of absorption, by 0.4 eV on average, and was usually too wide."}, "notes": ["Coordinates of k are in the reciprocal axes of the conventional cell."], "structure": {"cell": {"a": 15.09, "b": 3.804, "c": 9.232, "beta": 97.84}, "sites": [["Sr", "2a", 0, 0, 0], ["Sr", "2a", 0.0973, 0, 0.5472], ["Ti", "2a", 0.306, 0, 0.9872], ["Ti", "2a", 0.3886, 0, 0.3228], ["Ti", "2a", 0.4341, 0, 0.6767], ["Ti", "2a", 0.6653, 0, 0.8557], ["Ti", "2a", 0.7186, 0, 0.2009], ["Ti", "2a", 0.7861, 0, 0.5291], ["O", "2a", 0.254, 0, 0.1914], ["O", "2a", 0.3078, 0, 0.5144], ["O", "2a", 0.3906, 0, 0.8605], ["O", "2a", 0.4324, 0, 0.154], ["O", "2a", 0.4827, 0, 0.468], ["O", "2a", 0.6211, 0, 0.0627], ["O", "2a", 0.6782, 0, 0.3776], ["O", "2a", 0.7126, 0, 0.6633], ["O", "2a", 0.7978, 0, 0.0189], ["O", "2a", 0.8502, 0, 0.3335], ["O", "2a", 0.9074, 0, 0.645], ["N", "2a", 0.1949, 0, 0.8733], ["N", "2a", 0.5496, 0, 0.7603]], "relaxed_in": "r²SCAN", "starting_structure": "a calculated one from the Materials Project"}, "values": {"band_gap_eV": 3.62, "gap_type": "indirect, but nearly direct", "valence_top_at": "Γ", "conduction_bottom_at": "zone-boundary point k = (1, 0, −0.5)", "least_direct_gap_eV": 3.64, "least_direct_gap_at": "zone-boundary point k = (1, 0, −0.5)", "band_gap_with_spin_orbit_eV": 3.62}, "ground_state": {"method": "r²SCAN", "program": "dft", "energy_above_hull_meV_per_atom": 41, "band_gap_eV": 2.62, "magnetic_order": "none"}, "notes_on_the_results": {"notes": ["Spin–orbit coupling doesn't change the gap in r²SCAN on this structure, and so is taken not to change HSE06's."]}, "run_times": {"this_property": ["HSE06 single point (21 atoms, 48 k-points): 33 s on 16 vCPUs (AMD EPYC).", "r²SCAN+SOC single point with band energies (21 atoms, 40 k-points, with a search for the band edges over many further k-points): 2.4 min on 16 vCPUs (AMD EPYC).", "Together these used 47 vCPU-minutes.", "Of these, the runs added for a study of the band edges with spin–orbit coupling (methods run: r²SCAN+SOC) used 38 vCPU-minutes.", "A calculation may also rest on runs that weren't added for it."]}}